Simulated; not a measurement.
{"formula": "ZnV2O4", "space_group": "I4_1/a", "property": "pair of antisites", "of": {"defect": "V and Zn on each other's sites", "charge": 0}, "method": {"name": "r²SCAN+U (U = 1 eV on V) supercell, relaxed in a fixed cell", "program": "dft", "known_error": "It wasn't checked against measurement; in seven tests a larger cell changed it by up to 0.34 eV, and may change it by more where the two atoms aren't neighbours or leave their sites."}, "notes": ["Two nearby atoms of unlike elements, from among V and Zn, were exchanged in an antiferromagnetic supercell of 112 atoms that repeats every 11.9 Å, and all atoms were relaxed in the fixed cell.", "Only the neutral defect was calculated, though in a crystal with a gap a charged one may cost less.", "The remaining notes are on the crystal's structure and ground state.", "In our tests on oxides, the gap in r²SCAN with a U missed measured ones by 0.5 eV on average, and was about as often too wide as too narrow.", "r²SCAN+U can choose the wrong magnetic order, or give one to a crystal that really has none.", "With a U, an order of the d orbitals can distort a crystal far more than it really does."], "caution": "Some of these results are doubtful; see the notes after them.", "structure": {"origin_choice": 2, "cell": {"a": 5.976, "c": 8.332}, "sites": [["Zn", "4a", 0, 0.25, 0.125], ["V", "8d", 0, 0, 0.5], ["O", "16f", 0.0077, 0.0194, 0.7397]], "relaxed_in": "r²SCAN+U (U = 1 eV on V)", "starting_structure": "a measured one from the Crystallography Open Database"}, "values": {"energy_to_exchange_two_nearby_atoms_eV": 1.21}, "ground_state": {"method": "r²SCAN+U", "program": "dft", "energy_above_hull_meV_per_atom": 0, "magnetic_order": "antiferromagnetic"}, "notes_on_the_results": {"notes": ["The cheapest pair is V–Zn (3.46 Å), whose exchange takes 1.21 eV.", "The mean distance to the atoms that were nearest to each site goes from 2.02 to 2.10 Å with Zn on V's site (6 O) and from 1.97 to 1.91 Å with V on Zn's site (4 O).", "The exchanged atoms' moments: V +1.4 μB, against +1.5 on its own site. Each is counted in a sphere whose size follows the atom's shortest bond, so part of a change can come from that. The crystal's gap in r²SCAN+U is 1.39 eV, and the swap leaves no level deep in it, and no free electrons or holes.", "With a U, electrons can settle in several states. Those beside the swap weren't fully searched, and no start moved an electron between atoms, so a lower state may have been missed.", "A learned potential (PET-OMat) gave DFT its first guesses, and found no other low minimum by pushing the atoms around this pair, leaving aside any in which it goes back. Also relaxed: V–Zn (3.51 Å), 0.03 eV higher; V–Zn (3.49 Å), 0.06 eV higher.", "The remaining notes are on the crystal's structure and ground state.", "The crystal's relaxation began in space group Fd-3m with 14 atoms in the primitive cell, and didn't keep that symmetry."]}, "run_times": {"this_property": ["The learned potential PET-OMat, relaxations of a supercell with an antisite pair (112 atoms, 3 defect positions): 1.9 min on 16 vCPUs (AMD EPYC).", "r²SCAN+U relaxation in a fixed cell, 5 runs (112 atoms, 2×2×2 k-mesh, spin-polarised): from 2.6 min to 3.5 min (both of those: 5 steps) on 16 vCPUs (AMD EPYC), summing to 16 min.", "r²SCAN+U single point, 7 runs (spin-polarised): from 10 s (28 atoms, 64 k-points) to 3.2 min (112 atoms, 16 k-points) on 16 vCPUs (AMD EPYC), summing to 16 min.", "r²SCAN+U single point (28 atoms, 32 k-points, spin-polarised): 17 s on 4 vCPUs (AMD EPYC).", "Together these used 8.8 vCPU-hours.", "Its runs, timed or not, include those on the perfect crystal."]}}